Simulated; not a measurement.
{"formula": "Sr2Ir4InGa3", "space_group": "P-4m2", "property": "electric field gradients and quadrupole couplings", "method": {"name": "r²SCAN", "program": "dft", "known_error": "These runs use's own PAW data, which differ from the ground state's."}, "notes": ["The gradients are for atoms at rest. Vzz is the tensor's principal value of largest size. A coupling is the size of eQVzz/h, for the isotope's tabulated quadrupole moment Q (Stone, IAEA, INDC(NDS)-0833, 2021). A site's number counts its element's sites in the structure's order.", "Spin–orbit coupling is left out, which can move the gradients at and beside Ir and In. In our tests it moved some heavy elements' by next to nothing, and Bi's in Bi₂Se₃ by over half."], "caution": "Some of these results are doubtful; see the notes after them.", "structure": {"cell": {"a": 4.345, "c": 10.475}, "sites": [["Sr", "2g", 0, 0.5, 0.2356], ["Ir", "1a", 0, 0, 0], ["Ir", "1b", 0.5, 0.5, 0], ["Ir", "2g", 0, 0.5, 0.6396], ["In", "1c", 0.5, 0.5, 0.5], ["Ga", "1d", 0, 0, 0.5], ["Ga", "2g", 0, 0.5, 0.881]], "relaxed_in": "r²SCAN", "starting_structure": "a calculated one from the Alexandria database"}, "values": {"sites": {"Sr": {"Vzz_1e21_V_per_m2": 0.74, "asymmetry": 0.46, "isotope": "87Sr", "quadrupole_coupling_size_MHz": 5.42, "highest_NQR_line_MHz": 0.888}, "Ir1": {"Vzz_1e21_V_per_m2": 23.5, "asymmetry": 0.0, "Vzz_axis": "along c", "isotope": "191Ir", "quadrupole_coupling_size_MHz": 464, "highest_NQR_line_MHz": 232}, "Ir2": {"Vzz_1e21_V_per_m2": 23.5, "asymmetry": 0.0, "Vzz_axis": "along c", "isotope": "191Ir", "quadrupole_coupling_size_MHz": 464, "highest_NQR_line_MHz": 232}, "Ir3": {"Vzz_1e21_V_per_m2": -12.8, "asymmetry": 0.29, "Vzz_axis": "along c (towards a neighbouring Ga)", "isotope": "191Ir", "quadrupole_coupling_size_MHz": 253, "highest_NQR_line_MHz": 128}, "In": {"Vzz_1e21_V_per_m2": -1.46, "asymmetry": 0.0, "isotope": "115In", "quadrupole_coupling_size_MHz": 27.2, "highest_NQR_line_MHz": 4.53}, "Ga1": {"Vzz_1e21_V_per_m2": -0.8, "asymmetry": 0.0, "isotope": "69Ga", "quadrupole_coupling_size_MHz": 3.32, "highest_NQR_line_MHz": 1.66}, "Ga2": {"Vzz_1e21_V_per_m2": -2.56, "asymmetry": 0.04, "isotope": "69Ga", "quadrupole_coupling_size_MHz": 10.6, "highest_NQR_line_MHz": 5.29}}}, "ground_state": {"method": "r²SCAN", "program": "dft", "energy_above_hull_meV_per_atom": 57, "magnetic_order": "none"}, "notes_on_the_results": {"notes": ["By Löwdin's projections in the DFT code, Ir1's d orbitals hold 8.16 electrons, and dxy + dx²−y² − (dxz + dyz)/2 − dz² is −0.21, with z along the axis of Vzz; Ir2's d orbitals hold 8.16 electrons, and dxy + dx²−y² − (dxz + dyz)/2 − dz² is −0.21, with z along the axis of Vzz; Ir3's d orbitals hold 8.26 electrons, and dxy + dx²−y² − (dxz + dyz)/2 − dz² is +0.06, with z along the axis of Vzz. These counts move charge from anions to cations, so they compare only between sites with like neighbours, and to about 0.03 electron. A positive imbalance makes Vzz more positive, but uneven p orbitals, which aren't counted, often outweigh it.", "The gradient at Ir1, Ir2 and Ir3 is less sure than the known error says.", "At Sr, In, Ga1 and Ga2, a coarser mesh of k-points may change the gradient by up to a quarter, or by 0.04 × 10²¹ V/m² where it is small."]}, "run_times": {"this_property": ["r²SCAN single point with electric field gradients (10 atoms, 1,960 k-points): 86 s on 4 vCPUs (Intel Xeon).", "r²SCAN single point with electric field gradients on a coarser k-mesh as a check (10 atoms, 968 k-points): 88 s on 4 vCPUs (Intel Xeon).", "r²SCAN single point (10 atoms, 432 k-points): 41 s on 4 vCPUs (AMD EPYC).", "Together these used 14 vCPU-minutes."]}}